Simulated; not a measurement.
{"formula": "EuCd2", "space_group": "Imma", "property": "orbital make-up of the electronic states", "method": {"name": "r²SCAN, with Löwdin's projections of the states", "program": "our DFT code", "known_error": "In our tests on 61 crystals, our DFT code and VASP agreed within 0.05 eV on a centre and 1 point on a share nine times in ten, but another choice of orbitals often changes a share by 10 to 60% of itself, and typically moves a centre by 0.1 eV, or by 0.3 for an early metal's d and 0.7 for a metal's p."}, "notes": ["Our DFT code projects the states on free atoms' orbitals, made orthogonal by Löwdin's method, and our own script averages over energy, so counts and shares are approximate.", "A shell's centre is the mean energy of the middle 80% of its filled states, over all its element's atoms, and its marks are the means around their 10% and 90% points. Its count includes its share of the bonds, so a formally empty shell has one too.", "In our tests against measurement (in arXiv:1505.05245 and arXiv:2007.11150), r²SCAN put the d states of Zn and Cd 1.6 to 3.2 eV too high.", "Energies are from the Fermi level, and states are counted down to −12 eV, or −17 for Eu 5d and Cd 4d. A shell may have gaps between its marks, so its centre is a mean and needn't be a level. Weight in a distant band can pull a mark far out, and the centre too.", "Densities of states are of both spins, and are converged to about 5%, except beside narrow peaks and in dips. Those at the Fermi level are averaged over about 0.1 eV, so beside a steep edge they take in its tail.", "The d shell of Eu is wide enough to take in part of the neighbours' states, so its weight in the filled states and at the Fermi level can be too high.", "These states are calculated without spin–orbit coupling, which would split Eu 4f.", "The remaining notes are on the crystal's structure and ground state.", "r²SCAN puts Eu's filled 4f levels too high, which narrows the gap of a compound of divalent Eu or closes it, and its volume can be 5% too small.", "r²SCAN can choose the wrong magnetic order in a metal."], "caution": "Some of these results are doubtful; see the notes after them.", "values": {"filled_shells": {"Eu 5d": {"electrons_per_atom": 2.0, "centre_eV": -1.91, "lower_mark_eV": -5.4, "upper_mark_eV": -0.2}, "Eu 4f": {"electrons_per_atom": 6.9, "centre_eV": -0.4, "lower_mark_eV": -0.5, "upper_mark_eV": -0.3}, "Cd 4d": {"electrons_per_atom": 9.9, "centre_eV": -9.01, "lower_mark_eV": -9.5, "upper_mark_eV": -8.5}}, "states_at_the_fermi_level_per_eV_per_atom": 0.74, "mean_states_per_eV_per_atom_in_ranges_from_the_fermi_level": {"−1.5 to 0 eV": 2.03, "−0.3 to 0 eV": 1.22, "0 to 0.3 eV": 0.68, "0 to 1.5 eV": 0.61}, "shares_at_the_fermi_level_percent": {"Eu 5d": 39, "Eu 4f": 19, "the rest": 41}, "states_at_the_fermi_level_per_eV_per_atom_of_its_element": {"Eu 5d": 0.86, "Eu 4f": 0.43, "Cd 4d": 0.005}}, "structure": {"cell": {"a": 5, "b": 7.787, "c": 8.435}, "sites": [["Eu", "4e", 0, 0.25, 0.0405], ["Cd", "8h", 0, 0.0492, 0.6656]], "relaxed_in": "r²SCAN", "starting_structure": "a calculated one from the Materials Project"}, "ground_state": {"method": "r²SCAN", "program": "our DFT code", "energy_above_hull_meV_per_atom": 0, "magnetic_order": "antiferromagnetic", "kind_of_order_is_decided_in_this_method": false}, "notes_on_the_results": {"notes": ["Within 1.5 eV of the Fermi level the density of states, per eV and atom and averaged over about 0.1 eV, is highest (10.47) at −0.40 eV. It stays above half of that from −0.53 to −0.28 eV. Within 1.5 eV of the Fermi level it is lowest (0.32) at the lower end of that range.", "The rest of the states lies in shells that aren't named, such as most elements' outer s, or in no orbital, as between the atoms. At the Fermi level it is so large that the named shells are a poor description. Most metals' empty p shells aren't projected on, so their neighbours' counts and shares take in part of that weight.", "The remaining notes are on the crystal's structure and ground state.", "The magnetic order is undecided, since the lowest states are too close to rank with confidence."]}, "run_times": {"this_property": ["Our DFT code, r²SCAN single point with density of states (6 atoms, 8×8×8 k-mesh, 15×15×15 k-mesh for the density of states, spin-polarised): 2.2 min on 16 vCPUs (AMD EPYC)."]}}